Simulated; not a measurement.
{"formula": "NaPd2PtSi2", "space_group": "Imm2", "property": "Bader charges", "method": {"name": "r²SCAN, with Bader's analysis of the density", "program": "our DFT code", "known_error": "In our tests on over 100 crystals, our DFT code's and VASP's mean charges of an element differed by 0.01 e in the median, and by about 0.3 e at most, in perchlorates, where our DFT code's match a calculation with all the electrons."}, "notes": ["Sites are numbered by element in the order of the structure's list, and are given only where an element's atoms differ by 0.05 e or more.", "A Bader charge is not an oxidation state: in a salt it's usually smaller, and in an alloy it also counts how the atoms share the space.", "Our own script averages the atoms' charges, and gives any maximum of the density on a bond between two like atoms of a non-metal or metalloid to those atoms.", "Electrons between the atoms, as in an electride, count as an atom's unless the density has a maximum there.", "The values leave out spin–orbit coupling."], "structure": {"cell": {"a": 7.039, "b": 9.702, "c": 5.744}, "sites": [["Na", "2a", 0, 0, 0], ["Na", "2b", 0, 0.5, 0.4377], ["Pd", "8e", 0.2018, 0.2512, 0.2067], ["Pt", "4c", 0.2856, 0, 0.4506], ["Si", "4d", 0, 0.1494, 0.5068], ["Si", "4d", 0, 0.3074, 0.8805]], "relaxed_in": "r²SCAN", "starting_structure": "a calculated one, made by putting other elements into a structure from the Materials Project or the Crystallography Open Database and relaxing it with the learned potential PET-OMat"}, "values": {"mean_charges_e": {"Na": 0.83, "Pd": -0.59, "Pt": -1.09, "Si": 0.71}, "charges_of_unlike_sites_e": {"Si1": 0.64, "Si2": 0.79}, "mean_basin_volumes_Å3": {"Na": 9.1, "Pd": 20.0, "Pt": 23.7, "Si": 12.7}}, "ground_state": {"method": "r²SCAN", "program": "our DFT code", "energy_above_hull_meV_per_atom": 0, "magnetic_order": "none"}, "run_times": {"this_property": ["Our DFT code, r²SCAN single point with Bader charges (12 atoms, 576 k-points): 28 s on 16 vCPUs (Intel Xeon)."]}}